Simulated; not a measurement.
{"formula": "RuGa2", "space_group": "Fddd", "property": "point defect", "of": {"defect": "Al on Ga's site"}, "method": {"name": "r²SCAN supercell at one k-point, searched from several starting structures in PBEsol, corrected for its size, and set against HSE06's band edges", "program": "VASP 6.6.1, with our DFT code for the band edges and the permittivity, and pydefect 0.10.1 for the correction", "known_error": "This sort of defect wasn't checked systematically, but donors' levels deeper than 0.1 eV were 0.4 eV from measured ones on average, and anion vacancies' 0.6 eV; formation energies were 0.5 eV off for Schottky and Frenkel pairs, nearly all in halides, and a like calculation of neutral oxygen vacancies was 0.8 eV off."}, "notes": ["Charges from +2 to −2 were calculated, in a supercell of 48 atoms whose images lie 9.5 Å apart. There, at one mean-value k-point, away from Γ, VASP relaxed 13 defect structures with PBEsol, and then, with r²SCAN, the best at each charge that the defect held. A relaxation stops, often at its first step in the second functional, once it is predicted to gain under 4 meV more in the first or 8 meV in the second, and that gain is counted. One that runs out of steps may have up to 50 meV left. The size correction (after Kumagai and Oba) uses a static permittivity of 39 to 95 by axis.", "An electron that might trap itself beside it wasn't sought. Only the nearest neighbours are listed, so longer bonds may be left out.", "The remaining notes are on the crystal's structure and ground state.", "In an intermetallic compound, boride, carbide or silicide of a transition metal, the gap in r²SCAN can be too wide as well as too narrow."], "values": {"host_band_gap_eV": 0.58, "stable_charges": [0], "transition_levels": [], "formation_energy_with_fermi_level_at_valence_band_top_eV": {"0": 0.0}, "formation_energy_with_fermi_level_in_mid_gap_eV": 0.0, "growth_for_these_energies": {"favours_the_defect": "most", "chemical_potentials_from_elements_at_0_K_eV": {"Al": -0.82, "Ga": -0.31}, "in_equilibrium_with": ["solid Ru₂GaAl₃ from our own calculations"]}}, "structure": {"origin_choice": 2, "cell": {"a": 4.726, "b": 8.186, "c": 8.682}, "sites": [["Ru", "8a", 0.125, 0.125, 0.125], ["Ga", "16f", 0.125, 0.4556, 0.125]], "relaxed_in": "r²SCAN", "starting_structure": "a calculated one from the Materials Project"}, "ground_state": {"method": "r²SCAN", "program": "our DFT code", "energy_above_hull_meV_per_atom": 0, "magnetic_order": "none"}, "notes_on_the_results": {"notes": ["Aligned by the mean electrostatic potential, HSE06's valence-band top lies 0.12 eV below r²SCAN's, and its conduction-band bottom 0.19 eV above r²SCAN's, whose gap is 0.28 eV with the supercell's settings. Unless it is said below, a deep level stays put while those edges move, so its depth changes by that edge's shift.", "The defect is neutral at every Fermi level, with no level in the gap.", "At a charge of 0, it has 5 Ru at 2.55 to 2.75 Å and 5 Ga at 2.58 to 2.79 Å, where Ga had 5 Ru at 2.56 to 2.74 Å and 5 Ga at 2.58 to 2.77 Å."]}, "run_times": {"this_property": ["Our DFT code, r²SCAN single point (6 atoms, 5×5×5 k-mesh): 5 s on 4 vCPUs (AMD EPYC).", "Our DFT code, HSE06 single point with band energies (6 atoms, 6×6×6 k-mesh, bands at 5 k-points): 66 s on 16 vCPUs (AMD EPYC).", "Our DFT code, r²SCAN single point with band energies (6 atoms, 6×6×6 k-mesh, bands at 4 k-points): 6 s on 4 vCPUs (AMD EPYC).", "Our DFT code, r²SCAN DFPT Γ-point phonons, permittivity and Born charges with their ground state (6 atoms, 256 k-points, 11×11×11 k-mesh for the density and further k-points of its own for the field's response): 62 s on 16 vCPUs (AMD EPYC).", "pydefect, finite-size charge corrections, 12 runs: 2 to 3 s each on 4 vCPUs (AMD EPYC), summing to 33 s.", "Its runs, timed or not, include those on the perfect crystal, and any on an element, but not those behind its hull of competing phases."]}}